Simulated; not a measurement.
{"formula": "Sr2RhNbO6", "space_group": "R-3", "property": "band gap under pressure", "method": {"name": "r²SCAN, from cells of slightly less and more volume with the shape and atoms relaxed, at 0 K", "program": "dft", "known_error": "In our tests of r²SCAN on nine mostly stiff crystals without moments, the gap's dE/d ln V was on average 1.0 eV from the measured one and its dE/dP 7 meV per GPa, though a soft crystal's error per GPa can be many times that."}, "notes": ["The remaining notes are on the crystal's structure and ground state.", "In our tests on compounds of Rh, Ir, Pd, Pt or Au with oxygen or a halogen, the gap in r²SCAN was typically 30 to 50% narrower than HSE06's, which may itself be too wide."], "values": {"gap_slope_with_pressure_meV_per_GPa": 16.4, "gap_slope_with_log_volume_eV": -3.0, "least_direct_gap_slope_with_log_volume_eV": -3.13, "hydrostatic_bulk_modulus_GPa": 183}, "structure": {"cell": {"a": 5.635, "c": 13.639}, "sites": [["Sr", "6c", 0, 0, 0.2492], ["Rh", "3a", 0, 0, 0], ["Nb", "3b", 0, 0, 0.5], ["O", "18f", 0.0047, 0.4592, 0.2493]], "relaxed_in": "r²SCAN", "starting_structure": "a calculated one, made by putting other elements into a structure from the Materials Project or the Crystallography Open Database and relaxing it with the learned potential PET-OMat"}, "ground_state": {"method": "r²SCAN", "program": "dft", "energy_above_hull_meV_per_atom": 0, "band_gap_eV": 1.48, "magnetic_order": "none"}, "notes_on_the_results": {"notes": ["With 2% less and more volume (steps of 0.02 in ln V), and the shape and atoms relaxed, the pressure changes by +3.82 and −3.49 GPa, which is a bulk modulus of 183 GPa. Each 1% of volume changes a by 0.30% and c by 0.41%.", "The r²SCAN gap changes by +60 meV when squeezed and by −60 meV when stretched, so dE/d ln V is −3.00 eV and dE/dP is 16.4 meV per GPa.", "The least direct gap changes by +63 meV when squeezed and by −63 meV when stretched, so its dE/d ln V is −3.13 eV and its dE/dP is 17.1 meV per GPa."]}, "run_times": {"this_property": ["r²SCAN relaxation in a fixed cell, 5 runs (10 atoms, 7×7×7 k-mesh): from 6 s (1 step) to 15 s (4 steps) on 16 vCPUs (AMD EPYC), summing to 46 s.", "r²SCAN single point with band energies, 3 runs (10 atoms, 4×4×4 k-mesh): from 9 s to 10 s (both of those: bands at 49 k-points) on 4 vCPUs (AMD EPYC), summing to 28 s.", "Together these used 14 vCPU-minutes."]}}